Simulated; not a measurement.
{"material": "amorphous Al₆₃Si₃₇ oxynitride with 11% N", "nominal_atomic_percent": {"Al": 24.26, "N": 6.76, "O": 54.73, "Si": 14.25}, "how_its_cells_were_made": "The learned potential PET-MAD-S 1.6 cooled 6 melts of about 103 atoms (starting temperature 3700 to 4100 K) at 81 to 91 K/ps, with its pressure corrected to DFT's, to 45% of their starting temperature, and then to 300 K in a few ps. VASP, in r²SCAN+rVV10 without spin, then relaxed each glass's atoms and volume at 0 K. Springs kept the hot anions from pairing. So fast a quench leaves more disorder than a real glass has, and the composition may really crystallise or unmix.", "cell": "Number 3 of 6. One cell's values scatter about the glass's.", "atoms_in_the_cell": {"Al": 25, "N": 7, "O": 57, "Si": 15}, "structure": {"method": "A learned potential's quench, last relaxed in r²SCAN+rVV10 by our DFT code.", "cubic_cell_side_angstrom": 10.685, "positions_angstrom": {"Al": [[0.53, 3.85, 1.14], [7.27, 3.44, 7.66], [9.19, 0.07, 1.82], [2.15, 9.0, 0.3], [3.25, 8.58, 8.17], [1.33, 3.92, 9.35], [0.94, 4.28, 5.98], [9.93, 8.25, 4.43], [5.42, 0.21, 4.77], [6.57, 8.52, 8.5], [6.3, 1.28, 2.6], [9.14, 7.79, 8.56], [2.36, 6.75, 4.42], [9.08, 2.37, 10.15], [3.56, 3.06, 10.67], [0.51, 1.83, 3.47], [7.15, 9.73, 0.39], [1.57, 1.3, 0.27], [2.8, 2.13, 4.97], [3.24, 0.55, 2.49], [9.73, 7.84, 1.04], [8.35, 0.41, 8.06], [7.58, 8.25, 5.61], [1.17, 6.53, 7.49], [8.42, 0.38, 4.76]], "N": [[5.15, 6.37, 9.64], [7.41, 4.63, 6.15], [4.79, 5.15, 6.94], [10.04, 10.33, 8.18], [2.15, 4.56, 0.42], [1.32, 10.35, 10.28], [9.56, 0.68, 0.06]], "O": [[7.25, 0.44, 1.49], [2.26, 5.71, 3.04], [8.5, 9.09, 1.34], [6.85, 1.07, 4.24], [3.73, 6.91, 1.27], [3.4, 9.06, 6.17], [8.32, 2.18, 8.52], [8.28, 5.26, 3.59], [1.62, 0.29, 6.63], [8.03, 0.56, 6.4], [6.17, 3.07, 2.41], [7.91, 8.47, 7.34], [5.87, 9.32, 5.36], [10.23, 6.68, 7.99], [3.73, 4.14, 8.84], [1.53, 6.0, 5.77], [10.52, 9.26, 5.73], [4.86, 0.29, 3.05], [7.22, 4.61, 8.96], [9.13, 6.19, 0.91], [9.9, 8.56, 10.03], [6.66, 5.24, 0.73], [9.5, 1.14, 3.5], [1.34, 8.15, 3.97], [9.97, 4.47, 5.59], [3.22, 1.54, 1.06], [6.23, 7.03, 5.67], [3.06, 3.03, 6.5], [10.65, 9.86, 2.58], [8.39, 9.29, 4.39], [10.45, 4.57, 2.47], [2.62, 9.59, 1.99], [2.15, 2.39, 9.67], [7.98, 2.98, 0.63], [4.03, 2.73, 3.87], [3.67, 10.37, 8.24], [0.98, 7.95, 1.2], [5.78, 8.59, 0.39], [3.97, 7.18, 4.84], [7.56, 7.23, 9.44], [4.23, 4.49, 1.92], [3.44, 8.41, 9.99], [10.48, 3.53, 10.21], [8.91, 6.97, 5.36], [5.06, 8.13, 7.61], [0.75, 2.17, 1.71], [9.85, 7.28, 2.92], [5.67, 2.66, 7.44], [2.07, 0.92, 3.74], [1.14, 4.59, 7.77], [5.31, 2.98, 10.65], [2.88, 6.68, 8.21], [1.17, 2.92, 4.79], [4.02, 0.81, 5.67], [7.19, 10.04, 9.27], [1.44, 8.56, 7.74], [5.44, 4.92, 4.28]], "Si": [[4.17, 5.72, 8.41], [3.2, 10.6, 6.75], [9.36, 5.74, 2.47], [0.52, 9.79, 7.06], [6.54, 3.6, 0.78], [6.79, 5.82, 9.88], [5.97, 5.39, 5.75], [4.33, 3.52, 7.34], [4.8, 8.12, 5.85], [2.97, 5.49, 1.63], [10.4, 10.2, 9.83], [1.22, 8.89, 2.57], [8.68, 5.29, 5.22], [4.62, 7.54, 0.08], [4.91, 3.86, 3.23]]}}, "density": {"method": "The volume that VASP's r²SCAN+rVV10 gave after the learned potential's quench.", "known_error": "It was 4% from the measured density (root mean square) in 45 oxide glasses and dense films.", "g_per_cm3": 2.87}, "thermal_conductivity": {"method": "Calculated by the harmonic theory of Allen and Feldman, in r²SCAN+rVV10 without spin, by our plane-wave PAW DFT code. That relaxed the cell's atoms again at its volume, to 0.003 eV/Å, and found its force constants by perturbation theory, at 500 eV and Γ. They were interpolated to 4×4×4 wavevectors, with the long-ranged forces of the Born charges. A mode's diffusivity sums its couplings to the others by the heat flux, and we gave that sum's delta function a Gaussian's standard deviation of 1.5 meV, which is four spacings of the lower half of the modes. The modes have Bose–Einstein statistics, and the structure is frozen at every temperature. Anharmonicity, the long free paths of sound waves, any electrons' heat and a film's interfaces are left out.", "known_error": "It usually reads low, and it failed its check on films. For about 55 bulk oxide glasses at room temperature, it gave a median 0.8 of the measured value, and 0.65 to 1.1 for eight in ten. About a quarter of those were measured as diffusivities, which we multiplied by our own heat capacities. For 19 oxide and nitride films the median was 0.8 too, but that range was 0.5 to 1.6, and it predicted the changes between one laboratory's films no better than assuming none. In–Zn and In–Ga–Zn oxides read 0.45 to 0.75, and no oxide of Hf or Zr could be checked. Other temperatures are nearly unchecked, and the cold values can be much lower still, as Si₃N₄'s was at 100 K.", "at_300_k_w_per_m_k": 1.18, "along_x_y_and_z_at_300_k_w_per_m_k": [1.26, 1.05, 1.24], "by_temperature_w_per_m_k": {"100 K": 0.489, "150 K": 0.745, "200 K": 0.937, "250 K": 1.08, "300 K": 1.18, "400 K": 1.32, "500 K": 1.41, "600 K": 1.46}}, "dielectric_response": {"method": "Perturbation theory in r²SCAN+rVV10 by our DFT code, on a shifted 2×2×2 mesh, with the ions' part from the harmonic modes at Γ. One soft mode can dominate that part in a cell.", "known_error": "These weren't themselves checked against measurements. In 356 oxide cells both constants were a median 2% above those of a method in VASP, whose static constant erred by about 25% against measured oxides. That one was 1.6 to 1.8 times too high for five of nine films with much La or Zr, and only 0.4 to 0.6 of the four highest measured constants, those of Nb₂O₅, SrTa₂O₆, LaLuO₃ and a bismuth borate.", "electronic_dielectric_constant": 2.74, "static_dielectric_constant": 7.82, "mean_born_charges_e": {"Al": 2.78, "N": -2.1, "O": -1.78, "Si": 3.12}}, "run_times": ["r²SCAN+rVV10 relaxation, perturbation theory with a field and Allen–Feldman sums in our DFT code (104 atoms): 422 s on 16 vCPUs (AMD EPYC)."]}